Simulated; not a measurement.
{"formula": "ThAu", "space_group": "Cmcm", "property": "surface energy and work function", "of": {"face": "(1 1 0)", "termination": "Th, with Au at 1.02 Å beneath it as cut"}, "method": {"name": "r²SCAN on a slab", "program": "dft", "known_error": "In our r²SCAN tests on four faces of Fe and Ni, work functions were 0.25 to 1.0 eV too low, and Fe's mean surface energy matched measurement; other magnets' are untested."}, "notes": ["The slab was started in the crystal's magnetic order, and no other was tried at the face.", "The surface stress is rough: in our test on one face of a metal, it went from 0.8 to 1.9 N/m with the mesh and the thickness.", "The cut breaks 21.0 Th–Au (3.11 to 3.28 Å) and 14.0 Th–Th (3.89 to 3.91 Å) bonds per nm², for the two new faces together.", "The slab is bare and stoichiometric. A learned potential (PET-OMat) chose its cut and starting positions, from which r²SCAN relaxed it. A reconstruction may have been missed, and no other thickness was tried.", "The values leave out spin–orbit coupling."], "caution": "The crystal's structure or ground state is in some doubt; see the notes after the results.", "values": {"surface_energy_J_per_m2": 1.35, "work_function_eV": 2.91, "tensile_surface_stress_averaged_over_directions_N_per_m": 1.6, "outer_atoms_move_out_from_slab_middle_A": {"Th": -0.3}}, "structure": {"cell": {"a": 3.891, "b": 11.809, "c": 4.588}, "sites": [["Th", "4c", 0, 0.1445, 0.25], ["Au", "4c", 0, 0.4209, 0.25]], "relaxed_in": "r²SCAN", "starting_structure": "a calculated one from the Materials Project", "slab": {"atoms": 12, "thickness_A": 11.1, "surface_cell": {"a": 4.59, "b": 6.22, "gamma": 90.0}}}, "ground_state": {"method": "r²SCAN", "program": "dft", "energy_above_hull_meV_per_atom": 0, "magnetic_order": "ferromagnetic", "kind_of_order_is_decided_in_this_method": false}, "notes_on_the_results": {"notes": ["Another cut of this face gives 1.19 J/m².", "The remaining notes are on the crystal's structure and ground state.", "The magnetic order is undecided, since the lowest states are too close to rank with confidence. DFT often gives a metal weak moments that the real one lacks, so this one's may not be real."]}, "run_times": {"this_property": ["The learned potential PET-OMat, first guess at the structure, which DFT may not use (4 atoms): 11 s on 4 vCPUs (AMD EPYC).", "The learned potential PET-OMat, screening and relaxations of candidate slabs, 3 runs (at most 96 atoms): from 29 s (1 face) to 96 s (12 faces) on 16 vCPUs (AMD EPYC), summing to 2.8 min.", "r²SCAN relaxation in a fixed cell, 6 runs (12 atoms, spin-polarised, cell with vacuum): from 38 s (80 k-points, 5 steps) to 4.8 min (48 k-points, 7 steps) on 16 vCPUs, summing to 15 min.", "r²SCAN single point, 7 runs: from 24 s (12 atoms, 108 k-points, cell with vacuum) to 3.6 min (12 atoms, 108 k-points, spin-polarised, cell with vacuum) on 16 vCPUs, summing to 13 min.", "r²SCAN single point (4 atoms, 1,944 k-points): 62 s on 4 vCPUs (Intel Xeon).", "Together these used 8.3 vCPU-hours.", "These runs were for 4 cuts of its faces together."]}}